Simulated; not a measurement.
{"formula": "SrCaPb", "space_group": "Pnma", "property": "spin–orbit splittings at the band edges", "method": {"name": "r²SCAN with spin–orbit coupling", "program": "dft", "known_error": "In our tests on 11 semiconductors with no atom heavier than tellurium, r²SCAN's split-off energies were typically 5% under the measured ones (in Carrier and Wei, arXiv:cond-mat/0403409), while its gaps are usually too narrow, and its spin splittings have had only one test against measurement (Sakano et al., arXiv:1205.3005)."}, "notes": ["The bands, and so the gap, were made self-consistent with spin–orbit coupling, with no atom moved.", "The crystal has an inversion, which with time reversal keeps every level twofold, so no band's spins are split.", "The remaining notes are on the crystal's structure and ground state.", "Without spin–orbit coupling, the gap in r²SCAN of a compound of Pb, Bi or Po can be far wider than the real one, as it is in PbTe and Bi₂Te₃.", "With spin–orbit coupling a gap in r²SCAN is usually too narrow, so it needn't be nearer the real one than the gap without."], "values": {"r²SCAN_gap_without_the_coupling_eV": 0.59, "r²SCAN_gap_with_the_coupling_eV": 0.41, "valence_top_at": "Γ", "conduction_bottom_at": "Γ", "valence_spin_splitting_meV": 0, "valence_spin_splitting_coefficient_α_eV_Å": 0, "conduction_spin_splitting_meV": 0, "conduction_spin_splitting_coefficient_α_eV_Å": 0}, "structure": {"cell": {"a": 8.515, "b": 5.21, "c": 9.663}, "sites": [["Sr", "4c", 0.0209, 0.25, 0.1819], ["Ca", "4c", 0.1487, 0.25, 0.5715], ["Pb", "4c", 0.2648, 0.25, 0.8919]], "relaxed_in": "r²SCAN", "starting_structure": "a measured one from the Crystallography Open Database"}, "ground_state": {"method": "r²SCAN", "program": "dft", "energy_above_hull_meV_per_atom": 0, "magnetic_order": "none"}, "notes_on_the_results": {"notes": ["Without the coupling, neither edge is a threefold level that lies clear of the other bands, so no split-off energy is given."]}, "run_times": {"this_property": ["r²SCAN+SOC single point with band energies (12 atoms, 54 k-points, with a search for the band edges over many further k-points): 25 s on 16 vCPUs (AMD EPYC)."]}}